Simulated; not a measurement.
{"formula": "Ca12As6N", "space_group": "R-3", "property": "Bader charges", "method": {"name": "r²SCAN+rVV10, with Bader's analysis of the density", "program": "our DFT code", "known_error": "In our tests on over 100 crystals, our DFT code's and VASP's mean charges of an element differed by 0.01 e in the median, and by about 0.3 e at most, in perchlorates, where our DFT code's match a calculation with all the electrons."}, "notes": ["A Bader charge is not an oxidation state: in a salt it's usually smaller, and in an alloy it also counts how the atoms share the space.", "Our own script averages the atoms' charges, and gives any maximum of the density on a bond between two like atoms of a non-metal or metalloid to those atoms.", "Electrons between the atoms, as in an electride, count as an atom's unless the density has a maximum there."], "caution": "The crystal's structure or ground state is in some doubt; see the notes after the results.", "structure": {"cell": {"a": 12.463, "c": 11.945}, "sites": [["Ca", "18f", 0.0373, 0.2198, 0.4022], ["Ca", "18f", 0.0461, 0.1919, 0.893], ["As", "18f", 0.0544, 0.268, 0.6565], ["N", "3a", 0, 0, 0]], "relaxed_in": "r²SCAN+rVV10", "starting_structure": "a calculated one from the Alexandria database"}, "values": {"mean_charges_e": {"Ca": 1.34, "As": -2.32, "N": -2.2}, "mean_basin_volumes_Å3": {"Ca": 16.8, "As": 50.9, "N": 28.6}}, "ground_state": {"method": "r²SCAN+rVV10", "program": "our DFT code", "energy_above_hull_meV_per_atom": 111, "magnetic_order": "ferromagnetic", "kind_of_order_is_decided_in_this_method": false}, "notes_on_the_results": {"notes": ["The remaining notes are on the crystal's structure and ground state.", "The magnetic order is undecided, since the lowest states are too close to rank with confidence. DFT often gives a metal weak moments that the real one lacks, so this one's may not be real."]}, "run_times": {"this_property": ["Our DFT code, r²SCAN+rVV10 single point with Bader charges, 2 runs (19 atoms, 160 k-points, spin-polarised): 2.7 to 2.9 min each on 16 vCPUs (Intel Xeon)."]}}